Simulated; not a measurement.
{"kind": "a ferroelectric domain wall's energy and its barrier to moving", "material": "HfO₂", "phase": "the polar orthorhombic phase (Pca2₁), with its long axis a, its polar and spacer layers of oxygen stacked along b, and its polar axis c. Its non-polar parent is taken as the cubic fluorite", "condition": "a bulk crystal strained across its polar axis, by −3% in both directions, with c relaxed, as in a film", "wall": "180° wall on (100), with the tetragonal pattern kept and the polar layers shifted by half a cell", "domains": "B is A under the operation (a,−b,−c) about a cation's site of the cubic fluorite. The tetragonal pattern is the oxygen columns' alternating shift along a.", "route": "As the wall moves, each oxygen stays within its own tetrahedron of cations.", "method": "Plane-wave PAW DFT at 0 K, with no applied field and no zero-point energy, in our DFT code, whose builds are named with the runs below. The main method is r²SCAN+rVV10, on whose forces the structures were relaxed. The periodic cell has 120 sites and two walls, and is 51 Å long. Its first two vectors are the single domain's, and its third was free, under that domain's own stress, so that the energies are enthalpies. The two domains were joined at a plane and relaxed, from 1 start. The learned potential PET-MAD then relaxed 15 shaken or shifted copies of one wall, and DFT tried 2 of the other forms that it found. The step is a climbing elastic band of 7 images, on which one wall moves by 2.54 Å to its next like place, everywhere at once. PET-MAD relaxed 4 starting paths, and DFT 2 of them, with steps that the potential proposed. For those starts and steps, a rough term for long-range electric fields was added to the potential. All that was done again in r²SCAN and PBEsol, each from its own relaxed crystal. The values in LDA and HSE06 are single points on the main method's structures, stretched to each one's own lattice, which tend to agree better than separate relaxations would. Our DFT code's energies are on a 4×4×1 k-mesh through Γ, where the relaxations had it shifted, at a cutoff of 540 eV (510 in HSE06). Its search for lower electronic states was on for each of those points, which were closed shells, without spin. A real wall moves far more easily, by small nuclei and with the help of heat.", "numerical_checks": "In a few early wurtzites and PbTiO₃, VASP's wall energies and barriers on the same structures lay within 3% of these. In 19 walls a search three times as wide changed no energy by over 0.1%, and lowered no barrier by over 3.4 mJ/m² (7%). In short cells of 17 wurtzites and PbTiO₃ the RPA's wall energies lay 3 to 14% over r²SCAN's, and its barriers within 9%. In AgI, CuI and CuBr its energies were 25 to 290% higher, and its barriers up to 41%. In nine fluorites its energies lay within 3%, but for the Pbca wall's, which were about 10 mJ/m² (35 to 71%) lower, and its barriers were up to 54% higher. In longer cells GaN's values moved by under 1%, and the energy and barrier of PbTiO₃'s 90° wall by 1.5 and 11%.", "series": ["The 180° wall on (100), with the tetragonal pattern kept and the polar layers shifted by half a cell, moving so that each oxygen stays within its own tetrahedron of cations, in bulk HfO₂ that is strained across its polar axis, changing the biaxial strain"], "lab_check": "No measured wall energy, barrier or binding energy was found for HfO₂ or ZrO₂, so these values are unchecked. Of the first twelve 180° walls calculated in Hf₀.₅Zr₀.₅O₂, the main method's lowest is the one that is locally Pbca, which is the one that has been imaged (PMC8814215). That is a weak test, since earlier calculations agree. A preprint's line scans find more La at two of HfO₂'s walls than in the domains (arXiv:2603.15041), and our mark, set beforehand, was that La paired with a vacancy binds by over 0.05 eV at more than half of the walls. It does so at four of the six that were calculated, one of them by only 0.07 eV, and the other two give no binding, since the vacancy hops. That too is weak, as it tests only a sign, and our rule for telling a hop was settled after those runs.", "doubts": ["Some of these results are doubtful; see the notes after them."], "wall_energy_mJ_per_m2": {"r²SCAN+rVV10": 652.2, "r²SCAN": 607.3, "PBEsol": 593.3, "LDA": 620.5, "HSE06": 568.7}, "energy_of_the_higher_form_that_the_plain_join_relaxed_to_mJ_per_m2": {"r²SCAN+rVV10": 665.4, "LDA": 659.5, "HSE06": 576.7}, "barrier_to_one_step_mJ_per_m2": {"r²SCAN+rVV10": 14.8, "r²SCAN": 14.1, "PBEsol": 17.5, "LDA": 39.0}, "frame": "The wall lies in the xy plane, with the domain A above it and B below, and a step moves it upwards, so that B grows. From the non-polar parent, A's cations are shifted against its anions towards +x, and B's towards −x, and at a 90° wall both towards +z as well. A row is a line of atoms along x.", "in_r²SCAN+rVV10": {"single_domain": {"lattice_Å": {"a": 5.074, "b": 4.867, "c": 5.148}, "tensile_stress_GPa": {"a": -17.2, "b": -15.8, "c": 0.0}, "change_of_polarisation_as_the_wall_passes_by_Berry_phases_µC_per_cm2": 126.9}, "expansion_across_the_wall_pm": 1, "offset_of_A's_cation_lattice_from_B's_along_x_and_y_pm": [-26, 4], "rows_across_the_wall": {"columns": "element, height above the wall (Å), shift along x (Å) from the middle of its four cations in the cubic parent", "rows": ["O -7.6 0.007", "O -7.6 0.589", "O -5.1 0.020", "O -5.1 0.546", "O -2.5 0.021", "O -2.5 0.436", "O 0.0 -0.064", "O 0.0 0.065", "O 2.5 -0.435", "O 2.5 -0.021", "O 5.1 -0.546", "O 5.1 -0.021", "O 7.6 -0.588", "O 7.6 -0.007"]}, "bonds_and_charges": {"about": "An ion's neighbours are the counter-ions within 1.27 times the mean of its three shortest bonds.", "in_a_domain": {"Hf": {"ions_by_number_of_neighbours": {"7": 4}, "shortest_mean_longest_bond_Å": [2.0, 2.117, 2.186], "least_and_most_Bader_charge": [2.72, 2.72]}, "O": {"least_and_most_Bader_charge": [-1.37, -1.35]}}, "within_2.9_Å_of_the_wall": {"O": {"least_and_most_Bader_charge": [-1.39, -1.34]}, "Hf": {"ions_by_number_of_neighbours": {"7": 2, "8": 2}, "shortest_mean_longest_bond_Å": [2.007, 2.153, 2.521], "least_and_most_Bader_charge": [2.72, 2.73]}}, "the_same_at_the_top_of_the_step": {"Hf": {"ions_by_number_of_neighbours": {"7": 6}, "shortest_mean_longest_bond_Å": [1.997, 2.121, 2.361], "least_and_most_Bader_charge": [2.72, 2.73]}, "O": {"least_and_most_Bader_charge": [-1.39, -1.34]}}}, "step": {"wall's_area_in_the_cell_Å2": 25.1, "images'_energies_meV": [0, 8, 20, 23, 23, 23, 21, 8, -1], "share_of_the_step's_dipole_by_formal_charges": [0.0, 0.12, 0.27, 0.39, 0.49, 0.61, 0.72, 0.87, 1.0], "furthest_move": "O, by 0.57 Å", "order": "The cell's 2 moving rows go one after another.", "field_that_would_tilt_every_image_below_the_start_to_first_order_MV_per_cm": 1.5}}, "in_r²SCAN": {"lattice_Å": {"a": 5.089, "b": 4.879, "c": 5.161}, "tensile_stress_GPa": {"a": -16.7, "b": -15.6, "c": 0.0}, "change_of_polarisation_as_the_wall_passes_by_Berry_phases_µC_per_cm2": 124.2}, "in_PBEsol": {"lattice_Å": {"a": 5.071, "b": 4.867, "c": 5.149}, "tensile_stress_GPa": {"a": -16.3, "b": -15.0, "c": 0.0}, "change_of_polarisation_as_the_wall_passes_by_Berry_phases_µC_per_cm2": 127.2}, "band_edges": {"about": "On the k-mesh, with the potentials lined up in the middles of the domains.", "r²SCAN+rVV10": {"gap_of_a_single_domain_eV": 4.886, "gap_of_the_cell_with_walls_eV": 4.825, "shifts_of_its_valence_and_conduction_edges_eV": [0.07, 0.01]}, "HSE06": {"gap_of_a_single_domain_eV": 6.035, "gap_of_the_cell_with_walls_eV": 5.988, "shifts_of_its_valence_and_conduction_edges_eV": [0.07, 0.02]}}, "structure_in_r²SCAN+rVV10": {"about": "The atoms within 5.5 Å of the plane where the domains were joined, in Å.", "cell": [[5.148, 0.0, 0.0], [0.0, 4.867, 0.0], [-0.045, 0.041, 50.823]], "atoms": ["Hf 0.102 0.069 -4.909", "Hf 2.686 2.316 -5.240", "O 1.946 3.962 -4.382", "O 4.492 3.976 -3.247", "O 1.411 1.403 -3.705", "O 3.974 1.414 -3.888", "Hf 0.081 2.323 -2.384", "Hf 2.672 0.066 -2.675", "O 1.818 3.375 -1.744", "O 4.338 3.340 -0.839", "O 1.384 1.028 -1.078", "O 3.942 1.025 -1.390", "Hf 0.003 0.047 0.109", "Hf 2.666 2.425 -0.065", "O 1.376 3.641 0.976", "O 3.868 3.670 1.456", "O 1.165 1.222 1.561", "O 3.821 1.193 1.083", "Hf -0.126 2.436 2.602", "Hf 2.537 -0.052 2.429", "O 1.156 3.834 3.615", "O 3.746 3.837 3.928", "O 0.722 1.487 4.281", "O 3.351 1.522 3.377", "Hf -0.132 -0.070 5.213", "Hf 2.458 2.540 4.922"]}, "notes_on_the_results": {"doubts": ["So flat a band is near the limit of its relaxation. "]}, "run_times": ["r²SCAN+rVV10 relaxation of the unit cell in our DFT code, with starts or steps proposed by the learned potential PET-MAD, and its Berry phases, 2 runs (12 atoms): 73 to 81 s each on 8 vCPUs (AMD EPYC).", "r²SCAN+rVV10 relaxations and elastic bands of a clean wall in our DFT code, with starts or steps proposed by the learned potential PET-MAD and a rough term for long-range fields (120 atoms): 8,544 s on 16 vCPUs (AMD EPYC).", "r²SCAN+rVV10 single points in our DFT code, with a search for lower electronic states (120 atoms): 1,446 s on 16 vCPUs (AMD EPYC).", "LDA relaxation of the unit cell in our DFT code, with starts or steps proposed by the learned potential PET-MAD, and its Berry phases, 2 runs (12 atoms): 55 to 117 s each on 8 vCPUs (AMD EPYC).", "LDA single points in our DFT code, with a search for lower electronic states (120 atoms): 594 s on 16 vCPUs (Intel Xeon).", "HSE06 relaxation of the unit cell in our DFT code, with starts or steps proposed by the learned potential PET-MAD, 2 runs (12 atoms): 63 to 98 s each on 8 vCPUs (AMD EPYC).", "HSE06 single points in our DFT code, with a search for lower electronic states (120 atoms): 173 s on one H200.", "r²SCAN relaxation of the unit cell in our DFT code, with starts or steps proposed by the learned potential PET-MAD, and its Berry phases, 2 runs (12 atoms): 61 to 109 s each on 8 vCPUs (AMD EPYC).", "r²SCAN relaxations and elastic bands of a clean wall in our DFT code, with starts or steps proposed by the learned potential PET-MAD and a rough term for long-range fields (120 atoms): 2,598 s on 16 vCPUs (AMD EPYC).", "r²SCAN elastic band in our DFT code, repeated with more images, with starts or steps proposed by the learned potential PET-MAD, 2 runs (120 atoms): 3,436 to 4,329 s each on 16 vCPUs (AMD EPYC, Intel Xeon).", "r²SCAN single points in our DFT code, with a search for lower electronic states (120 atoms): 966 s on 16 vCPUs (AMD EPYC).", "PBEsol relaxation of the unit cell in our DFT code, with starts or steps proposed by the learned potential PET-MAD, and its Berry phases, 2 runs (12 atoms): 63 to 84 s each on 8 vCPUs (AMD EPYC).", "PBEsol relaxations and elastic bands of a clean wall in our DFT code, with starts or steps proposed by the learned potential PET-MAD and a rough term for long-range fields (120 atoms): 4,460 s on 16 vCPUs (AMD EPYC).", "PBEsol single points in our DFT code, with a search for lower electronic states (120 atoms): 353 s on 16 vCPUs (AMD EPYC)."]}